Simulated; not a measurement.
{"formula": "AlAs", "space_group": "F-43m", "property": "a dopant's or impurity's charge states, levels and formation energy", "of": {"defect": "interstitial N"}, "series": ["Guests between the atoms in AlAs (F-43m)", "N between the atoms in different crystals"], "results": {"r²SCAN": {"method": {"name": "r²SCAN supercell at one k-point, searched from several starting structures in PBEsol, corrected for its size, and set against HSE06's band edges, with the energies of the states that are stable or nearly so from a larger supercell of 128 atoms", "program": "VASP 6.6.1 for the supercells and the alignment of the band edges, and our DFT code for the host's permittivities, gap in HSE06 and competing phases, with our own scripts for the search, the relaxations and the size correction", "known_error": "As it's run here, against 10 measured levels of interstitials (all in Si or Ge), this method was 0.08 eV off on average, or 7% of the gap (18% at worst), where guessing mid-gap is 27% off. Any that it didn't find in the gap (2) count as at its edge. That passed our mark. The tests of the method as it's run here weren't blind: the calculation, and our rules for which values count, were refined after results on those cases had been seen, though nothing was fitted to them. Formation energies were checked only for 8 interstitial 3d metals in Si, and were 0.43 eV (16%) from measured ones on average, and mostly too low.", "formation_energies": "They are VASP's, all raised by 0.13 eV, which is our DFT code's difference from it on single points at a charge of 0, each with its own elements. That is because VASP's PAW files here are lighter."}, "values": {"host_band_gap_in_HSE06_eV": 2.09, "stable_charges": [1, 0, -1, -3], "transition_levels": [{"charges": "+1/0", "above_valence_band_eV": 0.32, "below_conduction_band_eV": 1.77}, {"charges": "0/-1", "above_valence_band_eV": 1.23, "below_conduction_band_eV": 0.86}, {"charges": "-1/-3", "above_valence_band_eV": 1.69, "below_conduction_band_eV": 0.4}], "formation_energy_with_fermi_level_at_valence_band_top_eV": {"+1": 3.58, "0": 3.9, "-1": 5.13, "-3": 8.51}, "formation_energy_with_fermi_level_in_mid_gap_eV": 3.9, "growth_for_these_energies": {"favours_the_defect": "most", "chemical_potentials_from_elements_at_0_K_eV": {"N": -2.01}, "in_equilibrium_with": ["elemental As", "solid AlN from the Materials Project"]}, "unpaired_electrons": {"+1": 0, "0": 1, "-1": 0, "-3": 0}}, "bader_charges": {"method": "Bader's partition of r²SCAN's density in our DFT code, on VASP's structures and spins, in units of e. They are usually much smaller than formal charges.", "by_the_cell's_charge": {"+1": {"guest": -1.98, "nearest_neighbours": [{"element": "Al", "count": 2, "mean_charge": 2.22, "in_the_perfect_crystal": 2.11}, {"element": "As", "count": 1, "mean_charge": -0.19, "in_the_perfect_crystal": -2.11}]}, "0": {"guest": -2.01, "nearest_neighbours": [{"element": "Al", "count": 2, "mean_charge": 2.24, "in_the_perfect_crystal": 2.11}, {"element": "As", "count": 1, "mean_charge": -0.48, "in_the_perfect_crystal": -2.11}]}, "−1": {"guest": -1.98, "nearest_neighbours": [{"element": "Al", "count": 2, "mean_charge": 2.25, "in_the_perfect_crystal": 2.11}, {"element": "As", "count": 1, "mean_charge": -1.05, "in_the_perfect_crystal": -2.11}]}, "−3": {"guest": -2.45, "nearest_neighbours": [{"element": "Al", "count": 4, "mean_charge": 2.2, "in_the_perfect_crystal": 2.11}]}}}, "second_code": {"method": "Our DFT code repeated the stable states in r²SCAN as single points on VASP's structures and spins, with its own PAW files and its own energies of the elements. It then searched each for a lower electronic state, with the spin free and the atoms held. The structures, the band edges, any change in a larger supercell and any hydrogen-like estimate are taken from the first calculation, so those aren't checked.", "levels_above_valence_band": {"(+1/0)": {"VASP_eV": 0.32, "dft_eV": 0.32, "difference_as_percent_of_the_gap": 0.0}, "(0/−1)": {"VASP_eV": 1.23, "dft_eV": 1.23, "difference_as_percent_of_the_gap": -0.1}, "(−1/−3)": {"VASP_eV": 1.69, "dft_eV": 1.69, "difference_as_percent_of_the_gap": 0.1}}, "formation_energy_from_the_elements_in_mid_gap": {"VASP_eV": 1.77, "dft_eV": 1.9, "difference_as_percent": 7.2}, "search_by_charge": {"+1": "It found no state more than 0.05 eV lower.", "0": "It found no state more than 0.05 eV lower.", "−1": "It found no state more than 0.05 eV lower.", "−3": "It found no state more than 0.05 eV lower."}}, "g0w0": {"method": "Our DFT code ran G₀W₀ from r²SCAN, without spin–orbit coupling, on the host's own cell, with a k-mesh of 4×4×4, and on the defect's closed shells, with the supercell's 54 sites and one k-point. A closed shell's quasiparticle gives the level with the atoms held, and our own code corrects that for the cell's size, taking its charge as a point. VASP's energy of the relaxation that follows is added where an electron leaves, and subtracted where one arrives. A level that takes several electrons at once is the mean of its steps. These levels weren't converged in the cell's size or checked against measurements, and a d or f level can depend strongly on the functional from which G₀W₀ starts.", "host's_gap_eV": 2.4, "levels": {"(+1/0)": {"r²SCAN's_level_as_percent_of_HSE06's_gap": 15, "G₀W₀'s_level_above_its_valence_band_eV": 0.44, "as_percent_of_its_gap": 18, "steps": [{"from_charge": 1, "to_charge": 0, "G₀W₀'s_level_with_the_atoms_held_eV": 0.64, "r²SCAN's_relaxation_energy_eV": 0.13, "change_in_a_larger_supercell_eV": -0.07}]}, "(0/−1)": {"r²SCAN's_level_as_percent_of_HSE06's_gap": 59, "G₀W₀'s_level_above_its_valence_band_eV": 1.34, "as_percent_of_its_gap": 56, "steps": [{"from_charge": -1, "to_charge": 0, "G₀W₀'s_level_with_the_atoms_held_eV": 0.8, "r²SCAN's_relaxation_energy_eV": 0.46, "further_fall_to_the_orientation_as_found_eV": 0.05, "note": "That relaxation is to the final state as relaxed again from its copy nearest the initial structure. The further fall is probably an artefact of this supercell and its k-point. It enters the level as a relaxation does, since the larger supercell's change counts from the orientation as found.", "change_in_a_larger_supercell_eV": 0.03}]}}}}, "HSE06": {"method": {"name": "HSE06 supercell at one k-point, with the atoms relaxed from where r²SCAN left them after a search in PBEsol, and corrected for its size, with r²SCAN's changes of energy in a larger supercell of 128 atoms", "program": "Our DFT code, after the semilocal runs in VASP 6.6.1, with our own scripts for the search, the relaxations and the size correction", "known_error": "As it's run here, against 9 measured levels of interstitials (all in Si or Ge), this method was 0.13 eV off on average, or 12% of the gap (28% at worst), where guessing mid-gap is 26% off. Any that it didn't find in the gap (2) count as at its edge. That missed our pass mark, since it lacked over a fifth of the levels. It gave no value for 1 more. The tests of the method as it's run here weren't blind: the calculation, and our rules for which values count, were refined after results on those cases had been seen, though nothing was fitted to them."}, "values": {"host_band_gap_eV": 2.09, "stable_charges": [1, 0, -1, -3], "transition_levels": [{"charges": "+1/0", "above_valence_band_eV": 0.26, "below_conduction_band_eV": 1.83}, {"charges": "0/-1", "above_valence_band_eV": 1.21, "below_conduction_band_eV": 0.88}, {"charges": "-1/-3", "above_valence_band_eV": 1.7, "below_conduction_band_eV": 0.39}]}}, "DD-RSH-CAM": {"method": {"name": "DD-RSH-CAM supercell at one k-point, with the atoms relaxed from where r²SCAN left them after a search in PBEsol, and corrected for its size, with r²SCAN's changes of energy in a larger supercell of 128 atoms", "program": "Our DFT code, after the semilocal runs in VASP 6.6.1, with our own scripts for the search, the relaxations and the size correction", "known_error": "As it's run here, against 9 measured levels of interstitials (all in Si or Ge), this method was 0.23 eV off on average, or 20% of the gap (54% at worst), and mostly too high, where guessing mid-gap is 26% off. Any that it didn't find in the gap (2) count as at its edge. That missed our pass mark, since it lacked over a fifth of the levels. It gave no value for 1 more. The tests of the method as it's run here weren't blind: the calculation, and our rules for which values count, were refined after results on those cases had been seen, though nothing was fitted to them."}, "values": {"host_band_gap_eV": 2.23, "stable_charges": [1, 0, -1, -3], "transition_levels": [{"charges": "+1/0", "above_valence_band_eV": 0.35, "below_conduction_band_eV": 1.89}, {"charges": "0/-1", "above_valence_band_eV": 1.3, "below_conduction_band_eV": 0.93}, {"charges": "-1/-3", "above_valence_band_eV": 1.8, "below_conduction_band_eV": 0.43}]}}}, "formation_energy_from_the_elements_in_mid_gap": {"about": "The guest comes from its element at 0 K, and any atom that it replaces returns to its own, so no compound limits their chemical potentials. The Fermi level is in the middle of HSE06's gap, and each method has its own lowest charge there. The elements have r²SCAN's structures and magnetic orders in each method, but for weak moments and moves worth under 0.05 eV, and any change that r²SCAN found in a larger supercell is added in each. Unless it's noted otherwise, the r²SCAN and rev-vdW-DF2 values are VASP's, shifted by our DFT code's difference from it on single points in r²SCAN. The HSE06 value comes from the same code and supercells as its levels, with no dispersion forces. The rev-vdW-DF2 value comes from single points in VASP on r²SCAN's structures and spins, at each charge within 0.5 eV of the lowest in r²SCAN. HSE06's and rev-vdW-DF2's formation energies haven't been checked against measurements.", "r²SCAN": {"program": "VASP, shifted towards our DFT code", "charge": 0, "energy_eV": 1.9}, "HSE06": {"program": "our DFT code", "charge": 0, "energy_eV": 2.12, "by_charge_with_fermi_level_at_valence_band_top_eV": {"+1": 1.86, "0": 2.12, "−1": 3.33, "−3": 6.74}}, "rev-vdW-DF2": {"program": "VASP, shifted towards our DFT code", "charge": 0, "energy_eV": 1.81}, "agreement": {"on_the_sign": "they agree", "spread_eV": 0.31, "spread_as_percent_of_the_mean_size": 16}}, "explaining_quantities": {"about": "These are for the first supercell, and the charges that came out stable, except those whose energy is only an estimate. Each functional relaxes from the last one's structure, and stops once it's predicted to gain under 8 meV more (16 in r²SCAN, after its first step), so distances may be a few hundredths of an Å off its own minimum, or still the last one's. One k-point can split bonds that should be equal, by as much as 6% for a soft centre in a narrow gap, and so a splitting of that size doesn't show a real distortion. A guest's move off its site may be false too. Orbitals are Kohn–Sham ones at the supercell's one k-point, which misses the band edges, and count from that functional's own valence-band top with no correction for the cell's charge, so they aren't transition levels. The nearest atoms needn't all be bonded.", "host_band_edges_on_r²SCAN's_structure_with_the_mean_potentials_aligned": {"r²SCAN": {"valence_band_top_eV": 0.0, "conduction_band_bottom_eV": 1.81}, "HSE06": {"valence_band_top_eV": -0.24, "conduction_band_bottom_eV": 1.85}}, "host_static_permittivity_in_r²SCAN_principal_values": [10.2, 10.2, 10.2], "r²SCAN": {"moments_and_shares": "within VASP's atomic spheres", "by_charge": {"+1": {"nearest_atoms_Å": {"As": [1.78, 3.39], "Al": [1.85, 1.85]}, "largest_move_of_a_host_atom_Å": 0.74, "the_cell's_moment_μB": 0, "highest_filled_orbital": {"eV": -0.19, "percent_on_the_guest": 35}, "lowest_empty_orbital": {"eV": 0.39, "percent_on_the_guest": 10}}, "0": {"nearest_atoms_Å": {"Al": [1.82, 1.83], "As": [1.83, 3.34]}, "largest_move_of_a_host_atom_Å": 0.76, "the_cell's_moment_μB": 1, "moment_on_the_guest_μB": 0.07, "highest_filled_orbital": {"eV": 0.24, "percent_on_the_guest": 10}, "lowest_empty_orbital": {"eV": 1.21, "percent_on_the_guest": 11}}, "-1": {"nearest_atoms_Å": {"Al": [1.78, 1.85], "As": [1.92, 3.13]}, "largest_move_of_a_host_atom_Å": 0.76, "the_cell's_moment_μB": 0, "highest_filled_orbital": {"eV": 0.51, "percent_on_the_guest": 17}, "lowest_empty_orbital": {"eV": 2.45, "percent_on_the_guest": 2}}, "-3": {"nearest_atoms_Å": {"Al": [1.9, 1.9, 1.9, 1.9]}, "largest_move_of_a_host_atom_Å": 0.56, "the_cell's_moment_μB": 0, "highest_filled_orbital": {"eV": 0.37, "percent_on_the_guest": 6}, "lowest_empty_orbital": {"eV": 2.4, "percent_on_the_guest": 1}}}}, "HSE06": {"moments_and_shares": "Hirshfeld's and Voronoi's, in our DFT code", "by_charge": {"+1": {"nearest_atoms_Å": {"As": [1.78, 3.42], "Al": [1.85, 1.85]}, "largest_move_of_a_host_atom_Å": 0.76, "the_cell's_moment_μB": 0, "highest_filled_orbital": {"eV": -0.26, "percent_on_the_guest": 1}, "lowest_empty_orbital": {"eV": 0.77, "percent_on_the_guest": 7}}, "0": {"nearest_atoms_Å": {"Al": [1.82, 1.83], "As": [1.82, 3.35]}, "largest_move_of_a_host_atom_Å": 0.76, "the_cell's_moment_μB": 1, "moment_on_the_guest_μB": 0.08, "highest_filled_orbital": {"eV": 0.18, "percent_on_the_guest": 6}, "lowest_empty_orbital": {"eV": 1.66, "percent_on_the_guest": 7}}, "-1": {"nearest_atoms_Å": {"Al": [1.77, 1.84], "As": [1.9, 3.13]}, "largest_move_of_a_host_atom_Å": 0.75, "the_cell's_moment_μB": 0, "highest_filled_orbital": {"eV": 0.4, "percent_on_the_guest": 10}, "lowest_empty_orbital": {"eV": 2.75, "percent_on_the_guest": 1}}, "-3": {"nearest_atoms_Å": {"Al": [1.9, 1.9, 1.9, 1.9]}, "largest_move_of_a_host_atom_Å": 0.56, "the_cell's_moment_μB": 0, "highest_filled_orbital": {"eV": 0.29, "percent_on_the_guest": 3}, "lowest_empty_orbital": {"eV": 2.7, "percent_on_the_guest": 0}}}}, "DD-RSH-CAM": {"moments_and_shares": "Hirshfeld's and Voronoi's, in our DFT code", "by_charge": {"+1": {"nearest_atoms_Å": {"As": [1.77, 3.42], "Al": [1.85, 1.85]}, "largest_move_of_a_host_atom_Å": 0.76, "the_cell's_moment_μB": 0, "highest_filled_orbital": {"eV": -0.26, "percent_on_the_guest": 1}, "lowest_empty_orbital": {"eV": 0.96, "percent_on_the_guest": 7}}, "0": {"nearest_atoms_Å": {"As": [1.8, 3.35], "Al": [1.81, 1.82]}, "largest_move_of_a_host_atom_Å": 0.73, "the_cell's_moment_μB": 1, "moment_on_the_guest_μB": 0.09, "highest_filled_orbital": {"eV": 0.19, "percent_on_the_guest": 5}, "lowest_empty_orbital": {"eV": 1.86, "percent_on_the_guest": 7}}, "-1": {"nearest_atoms_Å": {"Al": [1.76, 1.83], "As": [1.88, 3.13]}, "largest_move_of_a_host_atom_Å": 0.71, "the_cell's_moment_μB": 0, "highest_filled_orbital": {"eV": 0.41, "percent_on_the_guest": 9}, "lowest_empty_orbital": {"eV": 2.89, "percent_on_the_guest": 1}}, "-3": {"nearest_atoms_Å": {"Al": [1.89, 1.89, 1.9, 1.9]}, "largest_move_of_a_host_atom_Å": 0.57, "the_cell's_moment_μB": 0, "highest_filled_orbital": {"eV": 0.29, "percent_on_the_guest": 2}, "lowest_empty_orbital": {"eV": 2.84, "percent_on_the_guest": 0}}}}}, "structure": {"host": {"relaxed_in": "r²SCAN", "relaxed_by": "our DFT code", "cell": {"a": 5.679}, "sites": [["Al", "4a", 0, 0, 0], ["As", "4c", 0.25, 0.25, 0.25]], "starting_structure": "a measured one from the Crystallography Open Database"}, "defect_in_r²SCAN": {"supercell_vectors_Å": [[-8.518, 0.0, 8.518], [0.0, 8.518, 8.518], [-8.518, 8.518, 0.0]], "the_16_nearest_atoms_from_the_guest_by_charge_Å": {"+1": [["As", 0.0, -1.78, 0.01], ["Al", 1.23, 0.59, -1.25], ["Al", -1.24, 0.6, 1.23], ["As", 2.84, 1.85, 0.06], ["As", -0.07, 1.85, -2.87], ["As", 0.04, 1.86, 2.86], ["As", -2.87, 1.86, -0.06], ["Al", -1.62, -2.69, -1.58], ["Al", 1.59, -2.7, 1.61], ["Al", 1.44, 3.3, 1.45], ["Al", -1.47, 3.3, -1.46], ["As", 2.7, -0.96, -2.73], ["As", -2.73, -0.97, 2.71], ["As", 2.84, -1.04, 2.85], ["As", -2.86, -1.03, -2.83], ["Al", 4.25, 0.37, 1.41]], "0": [["Al", 1.22, 0.53, -1.25], ["As", -0.23, -1.8, 0.17], ["Al", -1.25, 0.57, 1.21], ["As", 2.81, 1.82, 0.05], ["As", -0.09, 1.8, -2.85], ["As", 0.0, 1.84, 2.86], ["As", -2.9, 1.82, -0.06], ["Al", 1.49, -2.74, 1.58], ["Al", -1.64, -2.72, -1.55], ["Al", 1.42, 3.27, 1.45], ["Al", -1.5, 3.26, -1.47], ["As", 2.68, -1.0, -2.73], ["As", -2.75, -0.99, 2.71], ["As", 2.77, -1.09, 2.83], ["As", -2.89, -1.09, -2.84], ["Al", 4.2, 0.34, 1.41]], "-1": [["Al", -0.45, 1.4, 1.0], ["Al", -0.37, -1.08, -1.45], ["As", 1.75, -0.09, -0.76], ["As", -1.82, 0.12, 2.55], ["Al", 2.77, -1.32, 1.03], ["As", -1.76, -2.72, -0.31], ["As", -1.68, 2.99, -0.39], ["As", -1.65, 0.16, -3.16], ["Al", -3.18, -1.32, 1.11], ["Al", 2.72, 1.75, -1.86], ["As", 1.17, -2.62, 2.4], ["As", 1.1, 2.84, 2.37], ["Al", -3.12, 1.58, -1.79], ["Al", -0.28, -1.26, 3.86], ["Al", -0.27, -4.09, 1.05], ["As", 1.02, -2.69, -3.12]], "-3": [["Al", -1.1, -1.09, 1.1], ["Al", 1.1, -1.09, -1.11], ["Al", 1.09, 1.11, 1.09], ["Al", -1.1, 1.11, -1.09], ["As", 0.0, -3.0, 0.0], ["As", 3.01, 0.02, -0.01], ["As", -0.01, 0.01, 3.01], ["As", -3.01, 0.01, 0.01], ["As", 0.0, 0.01, -3.02], ["As", 0.0, 3.03, 0.0], ["As", -2.73, 2.73, -2.73], ["Al", 1.42, -4.29, 1.42], ["Al", 4.3, -1.41, 1.41], ["Al", 1.41, -1.41, 4.3], ["As", 2.74, 2.74, 2.74], ["Al", -1.42, -4.3, -1.42]]}}}, "notes": {"on all the methods": ["Charges from +1 to −3 were calculated, in a supercell of 54 atoms whose images lie 12.0 Å apart. There, at one mean-value k-point, away from Γ, VASP relaxed 82 defect structures with PBEsol, and then, with r²SCAN, the best at each charge that the defect held. A relaxation stops, often at its first step in the second functional, once it is predicted to gain under 4 meV more in the first or 8 meV in the second (16 after its first step), and that gain is counted. One that runs out of steps may have up to 50 meV left. The size correction (after Kumagai and Oba) uses a static permittivity of 10.3. Of the structures in PBEsol, 48 began from random places, at charges of +1, 0, −1 and −3, and seven of these came to no usable end. Where PBEsol left other forms near the best there, the lowest few were relaxed in r²SCAN too. Last, five in PBEsol began from the best structure of a nearby charge. That stage, with its finds carried to nearby charges, lowered the first supercell's own state by 0.14 eV at +1 and 0.06 eV at 0.", "Only its likeliest places and some random ones were calculated, so a lower one may have been missed.", "A guest that takes a host atom's site, and leaves that atom between the others, can count as this defect too, but the search often misses such forms. The values aren't compared with those of the two as separate defects, which may cost less.", "Only the nearest neighbours are listed, so longer bonds may be left out.", "Every value leaves out spin–orbit coupling, which in r²SCAN narrows the host's gap by 0.09 eV (5%).", "The host was relaxed with its symmetry kept. On a coarser k-mesh that both codes took, VASP's gap with the supercell's PAW files differs from our DFT code's in HSE06 by +0.011 eV (+0.5%), and in DD-RSH-CAM by +0.055 eV (+2.5%). The conduction-band bottom is set by our DFT code's gap, so depths below it from VASP's cells would change by as much against VASP's own.", "DD-RSH-CAM's share of exact exchange comes from the electronic permittivity in r²SCAN, and wasn't made self-consistent. Fitted to the screening in the random-phase approximation on r²SCAN's bands, its inverse range is 1.19 Å⁻¹.", "The search can still miss a lower structure. In 91 settled defects of a random sample, twelve further random starting structures at each charge that they held lowered the least energy at some Fermi level by over 0.1 eV in 11, in r²SCAN's first supercell. The median of those falls was 0.4 eV (17% of the gap), and the largest 1.9 eV. Counting unstable charges too, 27 of 424 states fell by over 0.1 eV. This record's values include no such further random structures.", "At a charge of +1 and 0, the stage with random starts replaced the search's earlier state, for a gain of under 0.5 eV. That earlier state didn't go on to any larger supercell or hybrid, where it could be the lower. ", "To scale any error here, 0.1 eV is 4.8% of this crystal's gap in HSE06. The tests and other runs of ours that the methods' notes cite mostly used earlier builds of the programs."], "on r²SCAN": ["Aligned by the mean electrostatic potential, HSE06's valence-band top lies 0.24 eV below r²SCAN's, and its conduction-band bottom 0.05 eV above r²SCAN's, whose gap is 1.81 eV with the supercell's settings. Unless it is said below, a deep level stays put while those edges move, so its depth changes by that edge's shift.", "With r²SCAN, VASP also relaxed the states that are stable or nearly so in a larger supercell, of 128 atoms whose images lie 16.1 Å apart, and corrected them likewise. That changed their energies by +0.06 eV at +1, −0.01 eV at 0, +0.02 eV at −1, −0.01 eV at −2 and −0.20 eV at −3. The results include those changes, while the structures and the relaxation that follows a capture are the first cell's. Any other charge takes the change of the nearest one that was repeated. Counting from the valence-band top, the first cell alone gave (+1/0) at 0.39 eV; (0/−1) at 1.20 eV; (−1/−3) at 1.80 eV. A still larger cell might move (−1/−3) by up to as much again, either way.", "The level (−1/−3) takes more than one electron at once (negative U), and there the charge −2 lies 0.34 eV higher with its hole self-trapped (and its self-interaction taken out).", "At a charge of −3, it has 4 Al at 1.90 Å. At a charge of −1, it has 2 Al at 1.78 to 1.85 Å and 1 As at 1.92 Å, and one As atom has moved 0.8 Å away from it. At a charge of 0, with one unpaired electron and 58% of the atoms' spin on one As, it has 2 Al at 1.83 Å and 1 As at 1.83 Å, and one As atom has moved 0.8 Å away from it. At a charge of +1, it has 1 As at 1.78 Å and 2 Al at 1.85 Å, and one As atom has moved 0.7 Å away from it.", "From its element at 0 K, whatever else that would form, it costs 2.01 eV less.", "The atoms then move, by 4.2 amu^½ Å in mass-weighted distance, and give 0.46 eV to phonons, so the emission peaks at 0.77 eV. Of that relaxation, 0.05 eV is the correction for the cell's size, mostly for the ions' polarisation beyond it. The motion and its forces are only those within the cell. By the forces that set off that motion, the phonons' mean energy is 36 meV, and so the Huang–Rhys factor is 13. That makes the band 0.30 eV wide at half its height in the cold, and 0.39 eV at 300 K. The two states' parabolas cross 0.32 eV up, which is the classical barrier to capture without light. Any error in HSE06's gap passes into these energies. The two charges' structures weren't found in matching places and orientations, and copies that are alike in the crystal can differ in energy in this supercell at its one k-point. So the final state was relaxed again from its copy nearest the initial structure, and ended 0.05 eV higher. The forces lead towards that copy, so the relaxation and distance above are to it. Stiff modes rule the phonons' mean energy, so the Huang–Rhys factor is a lower bound. In our tests of an earlier version of this method in GaN, emission peaks were 0.15 to 0.9 eV too low, or 4 to 26% of its gap.", "With the Fermi level at the valence-band top, the formation energy is 7.16 eV at a charge of −2. By these runs that charge is never stable.", "N₂ is taken as no richer than at 1000 K and 1 bar, and all else is at 0 K.", "The chemical potentials rest on energies at 0 K in r²SCAN, by our DFT code, of the elements, the host and any competing phases, each relaxed within its symmetry and searched for lower magnetic states in small cells. Those phases were picked from lists of known and predicted crystals by earlier calculations and learned potentials' estimates, so one may have been missed. Unmeasured cells that seem to be only the host with a little of the guest weren't counted."], "on HSE06": ["Our DFT code then relaxed the perfect cell and seven of the defect's structures in HSE06, on the same lattice. The perfect cell's atoms hardly moved. The valence-band top is the perfect cell's highest level, moved by HSE06's step from its k-point to the true top, and the gap of 2.1 eV is HSE06's by our DFT code.", "At each structure's end our DFT code searched for a lower electronic state, with the net spin free. The atoms were held in that search, so it can miss a state that is lower only once they have moved. For the states that count it found none more than 0.03 eV lower.", "With r²SCAN, VASP also relaxed the states that are stable or nearly so in a larger supercell, of 128 atoms whose images lie 16.1 Å apart, and corrected them likewise. That changed their energies by +0.06 eV at +1, −0.01 eV at 0, +0.02 eV at −1, −0.01 eV at −2 and −0.20 eV at −3. HSE06 wasn't run in that cell, and its energies at those charges are given the same changes. A still larger cell might move a level by up to as much again, either way. Any other charge takes the change of the nearest one that was repeated.", "It takes more than one electron at once (negative U), and there the charge −2 lies 0.66 eV higher.", "At a charge of −3, it has 4 Al at 1.90 Å. At a charge of −1, it has 2 Al at 1.77 to 1.84 Å and 1 As at 1.90 Å, and one As atom has moved 0.7 Å away from it. At a charge of 0, with one unpaired electron and 54% of the atoms' spin on one As, it has 2 Al at 1.82 Å and 1 As at 1.82 Å, and one As atom has moved 0.8 Å away from it. At a charge of +1, it has 1 As at 1.78 Å and 2 Al at 1.85 Å, and one As atom has moved 0.8 Å away from it.", "The defect's own relaxation in HSE06 gained 0.02 eV at +1, 0.01 eV at 0, 0.02 eV at −1, 0.06 eV at −2 and 0.00 eV at −3.", "The atoms then move, by 4.3 amu^½ Å in mass-weighted distance, and give 0.55 eV to phonons, so the emission peaks at 0.65 eV. Of that relaxation, 0.05 eV is the correction for the cell's size, mostly for the ions' polarisation beyond it. The motion and its forces are only those within the cell. By the forces that set off that motion, the phonons' mean energy is 39 meV, and so the Huang–Rhys factor is 14. That makes the band 0.35 eV wide at half its height in the cold, and 0.43 eV at 300 K. The two states' parabolas cross 0.19 eV up, which is the classical barrier to capture without light. Any error in HSE06's gap passes into these energies. The two charges' structures weren't found in matching places and orientations, and copies that are alike in the crystal can differ in energy in this supercell at its one k-point. So the final state was relaxed again from its copy nearest the initial structure, and ended 0.05 eV higher. The forces lead towards that copy, so the relaxation and distance above are to it. Stiff modes rule the phonons' mean energy, so the Huang–Rhys factor is a lower bound. This hybrid's light, as it's calculated here, wasn't checked against measurement.", "The search can miss holes that are trapped on separate anions, and the hybrid was given a further start for them only where its notes say so, on one choice of atoms. So a state with several holes may lie lower than any here, by some tenths of an eV or more, which would move or add levels on the valence band's side."], "on DD-RSH-CAM": ["Our DFT code then relaxed the perfect cell and seven of the defect's structures in DD-RSH-CAM, on the same lattice. The perfect cell's atoms hardly moved. The valence-band top is the perfect cell's highest level, moved by DD-RSH-CAM's step from its k-point to the true top, and the gap of 2.2 eV is DD-RSH-CAM's by our DFT code. DD-RSH-CAM's share of exact exchange falls from 100% at short range to 12% at long range, which is the inverse of the crystal's electronic permittivity, and is half way between at 0.4 Å.", "At each structure's end our DFT code searched for a lower electronic state, with the net spin free. The atoms were held in that search, so it can miss a state that is lower only once they have moved. For the states that count it found none more than 0.03 eV lower.", "With r²SCAN, VASP also relaxed the states that are stable or nearly so in a larger supercell, of 128 atoms whose images lie 16.1 Å apart, and corrected them likewise. That changed their energies by +0.06 eV at +1, −0.01 eV at 0, +0.02 eV at −1, −0.01 eV at −2 and −0.20 eV at −3. DD-RSH-CAM wasn't run in that cell, and its energies at those charges are given the same changes. A still larger cell might move a level by up to as much again, either way. Any other charge takes the change of the nearest one that was repeated.", "As the Fermi level rises through the gap, the defect's charge goes from +1 to 0, then −1, then −3. (+1/0) lies 0.35 eV above the valence-band top and 1.89 eV below the conduction-band bottom. (0/−1) lies 1.30 eV above the valence-band top and 0.93 eV below the conduction-band bottom. (−1/−3) lies 1.80 eV above the valence-band top and 0.43 eV below the conduction-band bottom. It takes more than one electron at once (negative U), and there the charge −2 lies 0.64 eV higher.", "That puts (+1/0) 1.77 eV, (0/−1) 0.86 eV and (−1/−3) 0.40 eV below HSE06's conduction-band bottom.", "At a charge of −3, it has 4 Al at 1.89 Å. At a charge of −1, it has 2 Al at 1.76 to 1.83 Å and 1 As at 1.88 Å, and one As atom has moved 0.7 Å away from it. At a charge of 0, with one unpaired electron and 54% of the atoms' spin on one As, it has 1 As at 1.80 Å and 2 Al at 1.81 Å, and one As atom has moved 0.7 Å away from it. At a charge of +1, it has 1 As at 1.77 Å and 2 Al at 1.85 Å, and one As atom has moved 0.8 Å away from it.", "The defect's own relaxation in DD-RSH-CAM gained 0.02 eV at +1, 0.03 eV at 0, 0.04 eV at −1, 0.03 eV at −2 and 0.01 eV at −3.", "At a charge of −1 the defect can capture a hole from the valence-band top, which frees 1.30 eV. The atoms then move, by 4.2 amu^½ Å in mass-weighted distance, and give 0.52 eV to phonons, so the emission peaks at 0.78 eV. Of that relaxation, 0.05 eV is the correction for the cell's size, mostly for the ions' polarisation beyond it. The motion and its forces are only those within the cell. By the forces that set off that motion, the phonons' mean energy is 40 meV, and so the Huang–Rhys factor is 13. That makes the band 0.34 eV wide at half its height in the cold, and 0.42 eV at 300 K. The two states' parabolas cross 0.29 eV up, which is the classical barrier to capture without light. Any error in DD-RSH-CAM's gap passes into these energies. The two charges' structures weren't found in matching places and orientations, and copies that are alike in the crystal can differ in energy in this supercell at its one k-point. So the final state was relaxed again from its copy nearest the initial structure, and ended 0.06 eV higher. The forces lead towards that copy, so the relaxation and distance above are to it. Stiff modes rule the phonons' mean energy, so the Huang–Rhys factor is a lower bound. This hybrid's light, as it's calculated here, wasn't checked against measurement.", "The search can miss holes that are trapped on separate anions, and the hybrid was given a further start for them only where its notes say so, on one choice of atoms. So a state with several holes may lie lower than any here, by some tenths of an eV or more, which would move or add levels on the valence band's side."]}, "run_times": ["HSE06 single point, with a search for lower states, in our DFT code, 2 runs (54 to 55 atoms): 495 to 781 s each on 8 vCPUs (AMD EPYC, Intel Xeon).", "HSE06 relaxation, with a search for lower states, in our DFT code, 9 runs (54 to 55 atoms): 156 to 1,986 s each on 8 vCPUs (AMD EPYC, Intel Xeon).", "HSE06 band edges of the host in our DFT code (2 atoms): 24 s on 16 vCPUs (Intel Xeon).", "DD-RSH-CAM single point, with a search for lower states, in our DFT code, 2 runs (54 to 55 atoms): 322 to 659 s each on 8 vCPUs (AMD EPYC, Intel Xeon).", "DD-RSH-CAM relaxation, with a search for lower states, in our DFT code, 9 runs (54 to 55 atoms): 162 to 1,912 s each on 8 vCPUs (AMD EPYC, Intel Xeon).", "DD-RSH-CAM band edges of the host in our DFT code (2 atoms): 10 s on 16 vCPUs (AMD EPYC).", "HSE06 single point of a reference in our DFT code (2 atoms): 8 s on 8 vCPUs (AMD EPYC).", "r²SCAN single point, with a search for lower states, in our DFT code, 5 runs (54 to 55 atoms): 40 to 89 s each on 8 vCPUs (AMD EPYC).", "r²SCAN single point of a reference in our DFT code (2 atoms): 3 s on 8 vCPUs (AMD EPYC).", "G₀W₀ of the host in our DFT code (2 atoms): 13 s on 16 vCPUs (Intel Xeon).", "G₀W₀ of a doped supercell in our DFT code, 2 runs (55 atoms): 85 to 103 s each on 16 vCPUs (Intel Xeon)."]}